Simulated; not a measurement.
{"formula": "MgHgS2", "space_group": "P3m1", "property": "vacancy", "of": {"defect": "Mg vacancy", "charge": 0}, "method": {"name": "r²SCAN supercell, relaxed in a fixed cell", "program": "dft", "known_error": "In 25 pure metals the vacancy's energy was 0.3 eV from the measured one on average and up to 1.1 eV off, and five vacancies other than O's in compounds with a gap were 0.2 to 1.1 eV too low; no alloy or metallic compound was checked, and of magnetic compounds only two oxides, whose O vacancies were 0.3 and 0.9 eV too high."}, "notes": ["It is in a supercell of 72 atoms that repeats every 12.3 Å.", "In the compound the chemical potential of Mg is at most its element's, and wherever it is lower, the vacancy costs less by as much.", "Only the neutral defect was calculated, though in a crystal with a gap a charged one may cost less.", "The values leave out spin–orbit coupling."], "caution": "Some of these results are doubtful; see the notes after them.", "values": {"formation_energy_with_its_atom_put_in_its_element_eV": 5.52, "element_as": "hcp Mg (space group P6_3/mmc)", "change_of_net_moment_muB": 0.0}, "structure": {"cell": {"a": 4.108, "c": 6.66}, "sites": [["Mg", "1a", 0, 0, 0], ["Hg", "1b", "1/3", "2/3", 0.4892], ["S", "1a", 0, 0, 0.6309], ["S", "1b", "1/3", "2/3", 0.105]], "relaxed_in": "r²SCAN", "starting_structure": "a calculated one from the Open Quantum Materials Database"}, "ground_state": {"method": "r²SCAN", "program": "dft", "energy_above_hull_meV_per_atom": 40, "magnetic_order": "none"}, "notes_on_the_results": {"notes": ["With no atom moved, it would take 6.20 eV in a run without spin, and perhaps far less with spin. In the unrelaxed cell, electrons or holes crowd the bands, for which our own rough estimate has taken 0.10 eV off. Without such corrections, relaxing gains 0.78 eV.", "Relaxing moves the nearest atoms: 4 S by between 0.92 Å inwards and 0.04 Å outwards. That counts only the distance from the site, and the whole move is up to 1.32 Å. The distances that shorten by 0.4 Å or more, to under 3.6 Å, are 1 S–S from 3.95 to 2.10 Å, 1 Hg–Mg from 4.15 to 3.57 Å, 1 Hg–S from 4.10 to 3.53 Å and 2 S–S from 3.95 to 3.50 Å. One further Hg atom moves by 0.7 Å.", "The crystal's gap in r²SCAN is 1.16 eV, and the vacancy leaves no level deep in it, and no free electrons or holes. Its filled levels lie up to about 0.2 eV above the valence band.", "A learned potential (PET-OMat) gave DFT its first guess. It also pushed the atoms around this vacancy to look for other minima, and the lowest that it reached in that way led DFT to the form that counts. Such a search can miss a still lower one. Two further starting structures for DFT had a new bond between two of the vacancy's anions. Those gave no clearly lower form. Also relaxed: the same site from its first guess, 0.24 eV higher (its largest move is S's 0.27 Å); the same site from a starting structure with bonded anions, 0.74 eV higher (its largest move is S's 1.03 Å and its shortest new contact is S–S at 2.11 Å).", "The remaining notes are on the crystal's structure and ground state.", "Another structure of this formula, one from Alexandria in space group Pna2_1, lies 5 meV per atom below the crystal.", "Without spin–orbit coupling, a narrow gap in r²SCAN of a compound of Sb, Te, Hg or Tl can be too wide as well as too narrow."]}, "run_times": {"this_property": ["The learned potential PET-OMat, relaxations of a supercell with a vacancy (71 atoms, 1 defect position): 41 s on 16 vCPUs (AMD EPYC).", "r²SCAN relaxation in a fixed cell, 5 runs (9 k-points): from 27 s (72 atoms, 6 steps) to 92 s (71 atoms, 9 steps) on 16 vCPUs, summing to 4.7 min.", "r²SCAN single point, 10 runs (71 atoms): from 14 s (9 k-points) to 66 s (9 k-points, spin-polarised) on 16 vCPUs, summing to 8.7 min.", "r²SCAN single point, 2 runs (4 atoms): 6 s (324 k-points) and 9 s (162 k-points) on 4 vCPUs (Intel Xeon).", "Together these used 3.8 vCPU-hours.", "Its runs, timed or not, include those on the perfect crystal, but not any shared ones behind its element's energy."]}}